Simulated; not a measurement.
{"formula": "SrPtAuSn2", "space_group": "P4/nmm", "property": "optical response and colour of a metal", "method": {"name": "r²SCAN", "program": "dft", "known_error": "In our tests on 21 metals, its reflectance near 633 nm missed the measured one by 4 percentage points in the median, but by 19 to 28 in copper, TiN and AuAl₂, and in an earlier test by 38 in VN."}, "notes": ["The spectrum is that of independent particles, without local fields or spin–orbit coupling. The free electrons' damping isn't calculated, but taken as 0.1 eV. The transitions between bands are smeared by 0.1 eV, and their lifetimes, which would smooth peaks and dips, are left out.", "A reflectance is a flat surface's at normal incidence, and the colour is that of its mirror reflection in daylight. They and ε are means over polarisations. The film is free-standing and has that mean ε, and the sunlight is AM1.5G. The sphere is far smaller than the wavelength, and a value for a range is a mean over photon energy.", "r²SCAN puts the filled d bands of Au too high, so any transitions from them begin too low, in a true metal by some tenths of an eV.", "The lowest plasmon is taken as the first energy at which ε₁ rises through zero with an ε₂ under 2, or under 5 if that zero is sharp. The strongest peak of energy loss can lie far higher. Over 8 eV ε₁ often grazes zero, so the plasmon can be many eV wide, and another zero could have counted. Its energy hasn't been tested against measurement."], "values": {"unscreened_plasma_energy_of_free_electrons_eV": 5.04, "least_unscreened_plasma_energy_over_polarisations_eV": 4.17, "polarisation_of_plasmon_and_onset": "across c", "lowest_plasmon_eV": 11.62, "interband_onset_eV": null, "reflectance_percent": {"450 nm": 55, "550 nm": 62, "633 nm": 64, "650 nm": 63}, "permittivity_at_633_nm": {"ε1": -8.7, "ε2": 18}, "interband_ε2": {"0.5 eV": 48, "0.75 eV": 32, "1 eV": 22, "1.25 eV": 20, "1.5 eV": 20, "2 eV": 16, "3 eV": 5.8, "5 eV": 6.9}, "plasmonic_quality_−ε1/ε2_at_633_nm": 0.49, "colour_CIELAB": {"L*": 83, "a*": -2, "b*": 7, "C*": 7}, "sunlight_absorbed_by_an_opaque_piece_percent": 37, "daylight_through_a_10_nm_film_percent": 30, "width_of_hyperbolic_range_eV": 0.0, "absorption_of_a_small_sphere_in_water_um2_per_um3": {"400 to 700 nm": 27, "700 to 1350 nm": 6.0}, "mean_interband_ε2_from_800_to_2500_nm": 27}, "structure": {"origin_choice": 2, "cell": {"a": 4.723, "c": 10.766}, "sites": [["Sr", "2c", 0.25, 0.25, 0.2459], ["Pt", "2c", 0.25, 0.25, 0.6194], ["Au", "2a", 0.75, 0.25, 0], ["Sn", "2b", 0.75, 0.25, 0.5], ["Sn", "2c", 0.25, 0.25, 0.8633]], "relaxed_in": "r²SCAN", "starting_structure": "a guess, made by putting other elements into another crystal's structure, and relaxing or resizing it with learned potentials"}, "ground_state": {"method": "r²SCAN", "program": "dft", "energy_above_hull_meV_per_atom": 0, "magnetic_order": "none"}, "notes_on_the_results": {"notes": ["The free electrons' plasma energy is 5.04 eV (5.4 across c and 4.2 along c). The plasmon is given for light polarised across c, where the crystal conducts best. That polarisation's ε₁ first rises through zero at 3.81 eV, but with an ε₂ of 5.6 that is too damped to count as a plasmon. The lowest zero that is sharp, or has little loss, is the plasmon at 11.62 eV. By axis, the lowest plasmons are: none under 8 eV (a zero at 3.81 eV is too damped) across c and 2.97 eV along c.", "Up to 8 eV, the mean ε₂ of the transitions between bands has a local peak of 7.5 at 4.7 eV. For light polarised across c, the ε₂ of the transitions between bands is already over 1 at 0.3 eV, the lowest energy that is looked at, so no onset is given. A clear window, in which it stays under 1 just above the plasmon, is looked for only where the plasmon lies under 5 eV.", "At 633 nm, depending on the polarisation, it reflects 62% across c and 69% along c, a contrast of 7 points.", "The absorption of a small sphere of it in water has no strong, clear peak between 0.5 and 5 eV, but rises to 64 μm² per μm³ by 5 eV. The sphere's plasmon needs ε₁ near −3.5 and a small ε₂.", "From 2.97 eV to 3.80 eV, ε₁ is negative for one polarisation and positive for another, and that is the widest of several such stretches. But to count as hyperbolic it has to be larger in size than ε₂ in both, and no such range is 0.05 eV wide. Within that stretch it comes nearest at 3.20 eV, where ε is −3.0 + 5.8i across c and 2.5 + 5.1i along c."]}, "run_times": {"this_property": ["r²SCAN single point with independent-particle optics (10 atoms, 256 k-points, 128-point k-mesh for the optics, 166 bands, k·p interpolation between the k-points): 2.0 min on 4 vCPUs (AMD EPYC)."]}}